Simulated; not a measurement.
{"formula": "Ba2Be2UO6", "space_group": "R-3m", "property": "orbital make-up of the electronic states", "method": {"name": "r²SCAN+U (U = 1 eV on uranium), with Löwdin's projections of the states", "program": "dft", "known_error": "We haven't tested it with a U on an f shell, and without a U another choice of orbitals often changes a share by 10 to 60% of itself, and typically moves a centre by 0.1 eV, or by 0.3 for an early metal's d and 0.7 for a metal's p."}, "notes": ["The DFT code projects the states on free atoms' orbitals, made orthogonal by Löwdin's method, and our own script averages over energy, so counts and shares are approximate.", "A shell's centre is the mean energy of the middle 80% of its filled states, over all its element's atoms, and its marks are the means around their 10% and 90% points. Its count includes its share of the bonds, so a formally empty shell has one too.", "What a shell has below the lowest energy that is counted, as in the 2s bands of N, O and F, is left out, so its count can be short.", "Energies are from the valence-band top, and states are counted down to −12 eV, or −17 for Ba 5p. A shell may have gaps between its marks, so its centre is a mean and needn't be a level. Weight in a distant band can pull a mark far out, and the centre too.", "The U lowers the filled states of the shell that it acts on and raises the empty ones, so these figures depend on its size.", "In reality the 5f states of U are much changed by spin–orbit coupling and by correlation, which are left out, so their figures are only a rough guide.", "The shares of the highest filled and the lowest empty state are means over any states that are degenerate with them. Those within 0.3 eV can differ, since a flatter band nearby can outweigh that state.", "The rest of the states lies in shells that aren't named, such as most elements' outer s, or in no orbital, as between the atoms. Most metals' empty p shells aren't projected on, so their neighbours' counts and shares take in part of that weight.", "The empty d shell of Ba is projected on for the shares, and not for the counts.", "The d shells of Ba and U are wide enough to take in part of the neighbours' states, so their weight in the filled states can be too high.", "These states are calculated without spin–orbit coupling, which would split Ba 5p.", "The remaining notes are on the crystal's structure and ground state.", "The ground state's moments on uranium are the spins alone, without the orbital moments that spin–orbit coupling brings. The real moments on uranium, and their order, may be quite different, or they may vanish.", "In our tests on UO₂, CeO₂ and CeF₃, the gap in r²SCAN+U was about 1 to 3 eV too narrow (against the measured gaps in Chen and Kaltsoyannis, J. Phys. Chem. C 126, 11426, 2022; Lukens et al., Chemical Science, 2023; and Itoh et al., Journal of Luminescence, 2009).", "With spin–orbit coupling a gap in r²SCAN+U is usually too narrow, so it needn't be nearer the real one than the gap without.", "r²SCAN+U can choose the wrong magnetic order, or give one to a crystal that really has none."], "caution": "The crystal's structure or ground state is in some doubt; see the notes after the results.", "values": {"filled_shells": {"Ba 5p": {"electrons_per_atom": 5.9, "centre_eV": -13.56, "lower_mark_eV": -13.9, "upper_mark_eV": -12.7}, "U 6d": {"electrons_per_atom": 1.5, "centre_eV": -5.22, "lower_mark_eV": -6.4, "upper_mark_eV": -3.9}, "U 5f": {"electrons_per_atom": 2.8, "centre_eV": -1.34, "lower_mark_eV": -4.5, "upper_mark_eV": -0.1}, "O 2p": {"electrons_per_atom": 5.0, "centre_eV": -4.38, "lower_mark_eV": -6.1, "upper_mark_eV": -3.2}}, "shares_within_0.3_eV_of_the_valence_band_top_percent": {"U 5f": 90, "O 2p": 8, "Ba 5d": 1, "the rest": 1}, "shares_within_0.3_eV_of_the_conduction_band_bottom_percent": {"U 5f": 80, "O 2p": 7, "Ba 5d": 6, "U 6d": 1, "the rest": 7}, "shares_of_the_highest_filled_state_percent": {"U 5f": 85, "O 2p": 14, "the rest": 1}, "shares_of_the_lowest_empty_state_percent": {"U 5f": 82, "Ba 5d": 5, "O 2p": 4, "the rest": 10}, "other_spins_edge_below_the_valence_band_top_eV": 2.69, "other_spins_edge_above_the_conduction_band_bottom_eV": 0.3, "top_and_bottom_have_opposite_spins": false}, "structure": {"cell": {"a": 5.652, "c": 17.553}, "sites": [["Ba", "6c", 0, 0, 0.2151], ["Be", "6c", 0, 0, 0.4181], ["U", "3a", 0, 0, 0], ["O", "18h", 0.1577, 0.8423, 0.5836]], "relaxed_in": "r²SCAN+U (U = 1 eV on uranium)", "starting_structure": "a calculated one from the Alexandria database"}, "ground_state": {"method": "r²SCAN+U", "program": "dft", "energy_above_hull_meV_per_atom": 37, "magnetic_order": "ferromagnetic", "kind_of_order_is_decided_in_this_method": false}, "notes_on_the_results": {"notes": ["The highest energy at which Ba 5p holds most of the states is −13.09 eV, and the next band begins 6.20 eV above that.", "The remaining notes are on the crystal's structure and ground state.", "The magnetic order is undecided, since the lowest states are too close to rank with confidence.", "The gap depends on the order: in r²SCAN+U and on the same k-points, another state, with opposed spins and no net moment, has a gap that is 0.19 eV wider.", "The electrons with a U may settle in several states, and this is the lowest that a search found in this cell."]}, "run_times": {"this_property": ["r²SCAN+U single point with density of states, 2 runs (11 atoms, 6×6×6 k-mesh, 12×12×12 k-mesh for the density of states, spin-polarised): 26 to 31 s each on 16 vCPUs (Intel Xeon).", "Of these, the runs added for the analysis of the shells (methods run: r²SCAN+U) used 8.3 vCPU-minutes.", "Of these, the runs added for the analysis of the band edges (methods run: r²SCAN+U) used 6.9 vCPU-minutes.", "A calculation may also rest on runs that weren't added for it."]}}